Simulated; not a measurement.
{"formula": "PtRuO4", "space_group": "P2_1/c", "property": "a calculation that gave no result", "of": {"calculation": "magnetocrystalline anisotropy", "settings": {"functional": "r2SCAN", "self-consistent": false}}, "method": {"name": "magnetocrystalline anisotropy, for the crystal as relaxed in r²SCAN", "program": "dft"}, "notes": ["The remaining notes are on the crystal's structure and ground state.", "The magnetic orders were compared without spin–orbit coupling, which is strong on Ru, and can change which is lowest.", "r²SCAN can choose the wrong magnetic order, or give one to a crystal that really has none."], "caution": "The crystal's structure or ground state is in some doubt; see the notes after the results.", "structure": {"cell": {"a": 5.488, "b": 4.544, "c": 5.486, "beta": 110.19}, "sites": [["Pt", "2a", 0, 0, 0], ["Ru", "2d", 0.5, 0, 0.5], ["O", "4e", 0.1547, 0.1834, 0.3513], ["O", "4e", 0.3511, 0.6909, 0.6546]], "relaxed_in": "r²SCAN", "starting_structure": "a calculated one from the Alexandria database"}, "ground_state": {"method": "r²SCAN", "program": "dft", "energy_above_hull_meV_per_atom": 0, "magnetic_order": "antiferromagnetic"}, "notes_on_the_results": {"notes": ["The anisotropy is not settled, since second variation couldn't be solved, and self-consistent runs alone aren't made for an order of so low a symmetry. The finest k-mesh has 64 points, with a smearing of 0.05 eV.", "The remaining notes are on the crystal's structure and ground state.", "Without a U, the gap in r²SCAN of a compound with moments on an open d shell can be several times too narrow."]}, "run_times": {"this_calculation": ["r²SCAN single point with force-theorem magnetic anisotropy, stopped by an error (24 atoms, 64 k-points, spin-polarised): 89 s on 16 vCPUs (Intel Xeon).", "r²SCAN single point (24 atoms, 64 k-points, spin-polarised): 57 s on 16 vCPUs (Intel Xeon).", "pymatgen, Ewald sums of magnetic dipoles: 1 s on 4 vCPUs (AMD EPYC).", "Together these used 39 vCPU-minutes."]}}